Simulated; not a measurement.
{"formula": "Y2CrO6", "space_group": "C2/c", "property": "relaxed structure and formation energy", "method": {"name": "r²SCAN", "program": "dft", "known_error": "On oxides and halides in our tests, it missed measured formation enthalpies by 0.07 eV per atom and volumes by 1% on average. Its competing phases and elements may have used any of our builds. Put on one zero, their energies agreed within 0.13 meV per atom in nine of ten, but about one magnetic run in fifty ended in another state."}, "notes": ["A learned potential took the relaxation's first steps, and DFT finished it. No distortion of lower symmetry was looked for, except any that an order of spins or orbitals brings, so the crystal may be unstable against one.", "The hull is built from a list of measured and predicted phases of these elements, in the same method. Most of those were relaxed by a learned potential and then loosely by DFT, which in a few left the potential's cell as it was.", "In our tests the cohesive energies of 22 transition metals missed by 0.4 eV per atom on average, and a compound carries its elements' errors in proportion.", "A label such as O1 counts that element's sites, in the structure's order.", "Our list of phases has no other structure of this formula, so none was compared.", "The gap in r²SCAN is typically 20 to 30% too narrow, by our tests."], "structure": {"cell": {"a": 13.301, "b": 4.316, "c": 8.108, "beta": 108.49}, "sites": [["Y", "8f", 0.175, 0.0115, 0.0861], ["Cr", "4e", 0, 0.4571, 0.25], ["O", "8f", -0.0007, 0.2299, 0.4126], ["O", "8f", 0.1051, 0.3263, 0.8062], ["O", "8f", 0.2408, 0.4699, 0.6216]], "relaxed_in": "r²SCAN", "before_relaxation": {"source": "a calculated one from the Open Quantum Materials Database", "space_group": "C2/c", "cell": {"a": 13.35, "b": 4.293, "c": 8.062, "beta": 108.16}, "sites": [["Y", "8f", 0.1738, 0.012, 0.0861], ["Cr", "4e", 0, 0.4614, 0.25], ["O", "8f", 0.0005, 0.2299, 0.4158], ["O", "8f", 0.1057, 0.3183, 0.8039], ["O", "8f", 0.2398, 0.4723, 0.6203]]}}, "values": {"formation_energy_eV_per_atom": -3.007, "energy_above_hull_meV_per_atom": 0, "cohesive_energy_eV_per_atom": 6.2, "band_gap_eV": 2.08, "gap_is_direct": true, "least_direct_gap_eV": 2.08, "density_g_per_cm3": 4.9, "volume_Å3_per_atom": 12.26, "magnetic_order": "none", "dimensions_of_bonding": 3, "is_polar": false, "nearest_neighbours_Å": {"Cr–O": 1.62, "Y–O": 2.24}, "neighbours": {"Y": "9 O at 2.24 to 2.86 Å", "Cr": "4 O (2 at 1.62 and 2 at 1.65 Å) [CrO₄ tetrahedron]", "O1": "1 Cr at 1.65 Å and 2 Y at 2.51 and 2.54 Å", "O2": "1 Cr at 1.62 Å and 3 Y (1 at 2.55, 1 at 2.69 and 1 at 2.86 Å)", "O3": "4 Y at 2.24 to 2.39 Å"}, "shortest_distances_of_other_pairs_Å": {"Y–Y": 3.45, "Y–Cr": 3.58}, "lowest_mixture_of_other_formulas": [{"formula": "Y2Cr3O12", "space_group": "Pba2", "share_of_atoms": 0.63, "formation_energy_eV_per_atom": -2.49, "structure_is_by_analogy": true}, {"formula": "Y2O3", "space_group": "Ia-3", "share_of_atoms": 0.37, "formation_energy_eV_per_atom": -3.871, "structure_is_from": "the Materials Project"}], "energy_above_that_mixture_meV_per_atom": -6}, "notes_on_the_results": {"notes": ["Through its 9 O, Y shares faces with 3 Y, edges with 4 Y, and corners with 2 Y and 5 Cr. Through its 4 O, Cr shares corners with 10 Y.", "The formation energy is relative to hcp Y (ferromagnetic in r²SCAN, unlike the real metal; the moments lower that metal by about 40 meV per Y atom), antiferromagnetic bcc Cr and O₂ molecules.", "The relaxed crystal is itself among the listed phases, one built by analogy with a form of La₂CrO₆.", "No moments survive from a start with parallel spins.", "The band gap is direct, at the zone-boundary point k = (1, 0, 0). Here k is in the reciprocal axes of the conventional cell."]}, "run_times": {"relaxation_and_ground_state": ["The learned potential PET-OMat, first guess at the structure, which DFT may not use (18 atoms): 15 s on 4 vCPUs (AMD EPYC).", "r²SCAN single point (18 atoms, 60 k-points, spin-polarised): 19 s on 4 vCPUs (AMD EPYC).", "r²SCAN single point (18 atoms, 200 k-points): 7 s on 16 vCPUs (AMD EPYC).", "r²SCAN relaxation (18 atoms, 60 k-points, 7 steps): 9 s on 16 vCPUs (AMD EPYC).", "r²SCAN single point with band energies (18 atoms, 60 k-points, bands at 88 k-points): 7 s on 16 vCPUs (AMD EPYC).", "r²SCAN single point with band energies (18 atoms, 60 k-points, bands at 20 k-points): 11 s on 4 vCPUs (AMD EPYC).", "Together these used 9.1 vCPU-minutes."]}}